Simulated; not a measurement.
{"formula": "ZrCoSi", "space_group": "Pnma", "property": "vacancy", "of": {"defect": "Co vacancy", "charge": 0}, "method": {"name": "r²SCAN supercell, relaxed in a fixed cell", "program": "dft", "known_error": "In 25 pure metals the vacancy's energy was 0.3 eV from the measured one on average and up to 1.1 eV off; no alloy or metallic compound was checked, and of magnetic compounds only two oxides, whose O vacancies were 0.3 and 0.9 eV too high."}, "notes": ["It is in a ferromagnetic supercell of 48 atoms that repeats every 9.6 Å.", "In the compound the chemical potential of Co is at most its element's, and wherever it is lower, the vacancy costs less by as much.", "The remaining notes are on the crystal's structure and ground state.", "r²SCAN can give a metal moments that are too large, or that the real one lacks, and can choose the wrong order."], "caution": "The crystal's structure or ground state is in some doubt; see the notes after the results.", "structure": {"cell": {"a": 6.448, "b": 3.896, "c": 7.056}, "sites": [["Zr", "4c", 0.0013, 0.25, 0.1955], ["Co", "4c", 0.1495, 0.25, 0.5657], ["Si", "4c", 0.2855, 0.25, 0.8948]], "relaxed_in": "r²SCAN", "starting_structure": "a calculated one from the Materials Project"}, "values": {"formation_energy_with_its_atom_put_in_its_element_eV": 1.86, "the_same_with_no_atom_moved_eV": 2.04, "element_as": "ferromagnetic fcc Co (space group Fm-3m, lower in r²SCAN than its usual form)", "change_of_net_moment_muB": -1.4}, "ground_state": {"method": "r²SCAN", "program": "dft", "energy_above_hull_meV_per_atom": 0, "magnetic_order": "ferromagnetic", "kind_of_order_is_decided_in_this_method": false}, "notes_on_the_results": {"notes": ["Relaxing moves the nearest atoms: 4 Si by between 0.03 Å inwards and 0.14 Å outwards; 3 Zr by 0.07 Å inwards.", "A learned potential (PET-OMat) gave DFT its first guess, and found no other low minimum by pushing the atoms around this vacancy.", "The remaining notes are on the crystal's structure and ground state.", "The magnetic order is undecided, since the lowest states are too close to rank with confidence."]}, "run_times": {"this_property": ["The learned potential PET-OMat, relaxations of a supercell with a vacancy (47 atoms, 1 defect position): 51 s on 16 vCPUs (AMD EPYC).", "r²SCAN relaxation in a fixed cell, 2 runs (3×3×3 k-mesh, spin-polarised): 82 s (48 atoms, 4 steps) and 2.0 min (47 atoms, 5 steps) on 16 vCPUs (AMD EPYC).", "r²SCAN single point, 3 runs (spin-polarised): from 29 s (12 atoms, 864 k-points) to 6.1 min (47 atoms, 6×6×6 k-mesh) on 16 vCPUs (AMD EPYC), summing to 7.7 min.", "r²SCAN single point (12 atoms, 108 k-points, spin-polarised): 16 s on 4 vCPUs (AMD EPYC).", "Together these used 3.2 vCPU-hours.", "Its runs, timed or not, include those on the perfect crystal, but not any shared ones behind its element's energy."]}}